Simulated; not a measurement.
{"film": "amorphous Ga–Zn oxide (Ga:Zn = 1:5)", "defect": "one H in an oxygen vacancy", "method": "Plane-wave PAW DFT in VASP 6.6.1, with the potentials In_d, Ga_d_GW, Zn, O and H, at 450 eV, in a periodic amorphous cell of about 72 metal atoms, made self-consistent at the one k-point (¼, ¼, ¼). Each run begins with a rough one in PBEsol, which in a charged cell gives a BRMIX warning, as it starts from neutral atoms. Every run is a single point at a structure that r²SCAN relaxed in our DFT code, in a cell that a learned potential had quenched. A defect's structure is a minimum from a search about one site. It needn't be the lowest there, nor its charge the stable one. The cell has one defect for about 100 O, and a uniform background cancels any charge. Its O are matched to the perfect film's by the least movement, which also names any vacant site, and a distance from the defect is from the nearest of that site and its H. r²SCAN and LAK are meta-GGAs, and HSE06 is a screened hybrid. A shift is a core electron's binding energy, as XPS sees it, less its element's mean in the perfect cell. An initial-state shift has no hole, and is that of the depth of r²SCAN's 1s level, for the metals too. A shift with the hole comes from the cost in total energy of taking an electron from one atom's O 1s, In 3d, Ga 2p or Zn 2p shell and out of the cell, while the valence electrons relax, without spin, and the atoms and the other core electrons are held. That cost less the 1s level's depth is set against its mean over eight O, or two atoms of that metal, drawn at random from the perfect cell, and the difference is added to the initial-state shift. A defect's cell is aligned with the perfect one on the levels of the half of the atoms that lie furthest from the defect. The atoms described are any hydroxyl's O, the nearest metal to any H on metal and, where electrons are trapped, the nearby metal or pair of metals whose spheres gain most s electrons in r²SCAN. Beside an H, those must also match the metals that hold the electrons in our DFT code. If that leaves no O or no metal, the most changed one is added, which is that within 4 Å whose 1s level the defect moves most, up or down. In, Ga and Zn count as bonded to O within 2.65, 2.35 and 2.5 Å, and to H within 2.45, 2.2 and 2.25, and H to O within 1.3.", "film's_making": "The film is modelled by 7 cubic, periodic and stoichiometric cells of 150 atoms, with no surface and no hydrogen of their own. A learned potential cooled each from a melt, at 30 K/ps from 1,900 to 700 K, at no pressure. Most compositions were cooled more slowly, but those like this one then tend to crystallise. 1 more of this film's cells was dropped for beginning to crystallise. r²SCAN relaxed the cells to zero pressure, though a cube keeps a shear stress of about 1 GPa, and aged them: it put a vacancy (neutral, and +2) or a proton at each O, or a hydride beside each metal atom, relaxed, undid that and relaxed again, and kept any form that was over 0.04 eV lower with no O–O or metal–metal bond. A wider search can still find lower ones. A sputtered or ALD film isn't made so, and its structure may differ.", "known_errors": "An initial-state shift can have the wrong sign beside a defect: in our first 450 or so defects, r²SCAN's hole added 0.4 to 1.0 eV at a hydroxyl, and took 0.3 to 1.0 eV from a metal with trapped electrons, 0.2 ± 0.1 from a hydride's metal and 0.1 ± 0.2 from an O beside a vacancy. Beside a charged defect that was alone, with no free carriers, the shifts would be roughly 0.2 eV higher for each positive charge and lower for each negative one, which can be 100% of them, and that isn't added. The few drawn atoms leave the zero of the shifts with a hole unsure by about 0.04 eV, or 8% of a shift of 0.5 eV. In five defects' cells, a cutoff of 600 eV or four k-points moved r²SCAN's shifts by at most 0.01 eV, or 2% of their mean size. Between gases, such shifts were within about 5% of those of PySCF with all electrons, though each metal had only two or three gases. No larger cell was tried, and no second code has repeated a film.", "lab_check": "Against hydroxyls' measured O 1s shifts in eight crystalline hydroxides and oxyhydroxides, r²SCAN's were 14% (0.16 eV) off on average, mostly too small, which passes our bar of 25%. LAK's and HSE06's were 12% off. In amorphous InGaZnO₄, ZnGa₂O₄ and ZnAl₂O₄, seven separations of O 1s from a metal's line, less the same in that metal's own oxide, were 92% (0.23 eV) off in r²SCAN, which misses that bar, though the sources themselves scatter by 0.1 to 0.3 eV. The shifts of metal–metal bonds in GaSe and InSe had the right sign and were 33% too small, but are too few for a test. No shift at a vacancy or a hydride was checked.", "series": "XPS shifts: single H atoms in oxygen vacancies in amorphous Ga–Zn oxide (Ga:Zn = 1:5)", "cell": {"name": "cell 7, site 113", "atoms_with_no_defect": "Ga12 Zn60 O78", "side_Å": 12.29, "film's_density_g/cm³": 5.27}, "charge": "+1", "hydrogen_is": "H on metal", "metals_about_the_vacant_site_in_the_perfect_film": "Zn5", "atoms_within_4_Å_of_the_defect_or_described_below,_by_their_numbers_in_this_cell,_xyz_in_Å": "the vacant site: -0.40 0.09 0.56; H 149: 0.00 0.00 0.00; Zn 70: 0.41 1.21 -1.08; Zn 39: -0.63 -1.12 -1.19; Zn 54: 0.36 -1.96 1.54; Zn 27: -2.54 0.97 -0.17; O 86: -1.17 2.33 -0.62; O 105: -0.76 -2.58 0.08; Zn 24: -0.82 0.86 3.19; O 126: 2.25 1.58 -0.64; O 116: -2.29 -0.11 -1.69; O 107: -0.69 -1.06 3.19; Zn 49: 2.84 0.17 0.63; O 79: 0.80 -1.66 -2.39; O 113: 2.14 -1.25 1.82; Zn 12: -0.20 3.23 0.83; O 119: 0.15 2.44 2.61; O 94: 0.81 1.36 -2.98; Zn 46: 2.58 -2.12 -1.75; O 131: -3.94 1.36 0.93; O 93: 3.65 -1.17 -0.45", "about_this_form": ["A wider search in r²SCAN has since found a lower form at this site and charge.", "The perfect film here is a lower form of the cell, to which the search for this defect led, though the drawn atoms are the first form's."], "atoms": [{"line": "O 1s of atom 86", "is": "the most changed O within 4 Å", "neighbours_(and_how_many_O_each_metal_has)": "Ga at 1.91 Å (4 O), Zn at 1.96 Å (4 O), Zn at 1.98 Å (3 O), Zn at 1.98 Å (3 O)", "from_the_defect_Å": 2.64, "in_the_perfect_film": "Ga at 1.87 Å (4 O), Zn at 1.95 Å (4 O), Zn at 1.97 Å (4 O), Zn at 2.06 Å (4 O)", "moved_from_there_Å": 0.09, "initial-state_shift_in_r²SCAN_eV": 0.69, "of_which_the_change_from_the_perfect_film_eV": 0.52, "shift_with_the_hole_eV": {"r²SCAN": 0.75, "LAK": 0.77, "HSE06": 0.82}}, {"line": "Zn 2p of atom 70", "is": "the nearest metal to an H on metal", "neighbours": "O at 1.93, 1.95 and 1.98 Å; H at 1.67 Å; nearest metal Zn at 2.55 Å", "from_the_defect_Å": 1.67, "in_the_perfect_film": "O at 1.93, 1.97, 2.00 and 2.04 Å; nearest metal Zn at 2.65 Å", "moved_from_there_Å": 0.13, "initial-state_shift_in_r²SCAN_eV": 0.91, "of_which_the_change_from_the_perfect_film_eV": 0.51, "shift_with_the_hole_eV": {"r²SCAN": 0.5, "LAK": 0.45, "HSE06": 0.52}}], "other_atoms_within_4_Å": {"columns": "the atom (and its neighbours), its distance from the defect in Å, its initial-state shift in r²SCAN, and the change in that from the perfect film, in eV", "rows": ["Zn 39 (3 O and 1 H, was 4 O) 1.75 0.78 0.37", "Zn 54 (4 O, was 5 O) 2.40 0.28 0.55", "Zn 27 (3 O, was 4 O) 2.43 1.11 0.94", "O 105 (Zn4) 2.69 0.21 0.34", "Zn 24 (3 O, was 4 O) 2.77 0.99 0.46", "O 126 (Zn4) 2.83 0.12 0.02", "O 116 (Zn4) 2.85 0.53 0.36", "O 107 (GaZn3) 2.89 0.81 0.39", "Zn 49 (4 O) 2.92 -0.40 0.07", "O 79 (Zn4) 3.01 -0.12 -0.02", "O 113 (Zn4) 3.08 -0.37 0.17", "Zn 12 (4 O) 3.15 0.35 0.10", "O 119 (Zn4) 3.16 0.38 0.21", "O 94 (Zn4) 3.38 0.45 0.10", "Zn 46 (4 O) 3.77 -0.26 0.00", "O 131 (Zn4) 3.78 0.21 0.24", "O 93 (Zn4) 3.86 -0.76 0.07"]}, "initial-state_shifts_in_r²SCAN_of_the_cell's_77_O": {"mean_change_from_the_perfect_film_of_the_11_within_4_Å_eV": 0.22, "greatest_eV": {"here": 1.08, "at_the_same_sites_in_the_perfect_film": 1.01}, "number_over_+0.8_eV": {"here": 2, "at_the_same_sites_in_the_perfect_film": 1}}, "rough_addition_to_the_shifts_beside_the_defect_if_it_were_alone,_with_no_background_or_free_carriers,_as_a_point_charge_in_the_film's_calculated_static_permittivity_eV": 0.24, "mean_seconds_for_one_hole_on_16_vCPUs,_with_the_last_two_starting_from_r²SCAN's_orbitals": {"the start in PBEsol": 218, "r²SCAN": 245, "LAK": 312, "HSE06": 2420}, "run_times": ["r²SCAN ground state, with core levels and field gradients, in VASP, 2 runs (150 atoms): 428 to 430 s each on 16 vCPUs (AMD EPYC).", "single points with a core hole in r²SCAN, then LAK, then HSE06, in VASP, 2 runs (150 atoms): 3,168 to 3,223 s each on 16 vCPUs (AMD EPYC).", "LAK ground state, with core levels and field gradients, in VASP (150 atoms): 384 s on 16 vCPUs (AMD EPYC).", "HSE06 ground state, with core levels and field gradients, in VASP (150 atoms): 2,842 s on 16 vCPUs (Intel Xeon)."]}